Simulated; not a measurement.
{"formula": "Sr3Fe3SbSi2O14", "space_group": "P321", "property": "piezoelectric response", "method": {"name": "r²SCAN+U (U = 2.5 eV on Fe), from the Berry phases and stresses of strained cells, the Born charges and the vibrations at Γ, at 0 K, with those charges from Berry phases, and with the electronic permittivity in HSE06, in its magnetic order and averaged over that order's domains", "program": "dft", "known_error": "In our tests of r²SCAN on three crystals like wurtzite, d₃₃ was 2 to 20% from the measured one, and a soft crystal's coefficients, or those whose electrons' and atoms' parts largely cancel, can be much further off; none of those tests was on a magnet."}, "notes": ["Perturbation theory here doesn't take r²SCAN with spin, so the electronic permittivity, on which k² and g rest in part, is HSE06's. In our tests HSE06's electronic permittivity was 5% below the measured one in MnO, and 7 to 25% below PBEsol+U's in four oxides.", "The coefficients are the independent ones of one structural domain, in Voigt's notation, with x along a and y in the plane of a and b. e is for a held strain, and d for a free crystal.", "The values leave out spin–orbit coupling.", "The remaining notes are on the crystal's structure and ground state.", "In our tests on oxides, the gap in r²SCAN with a U missed measured ones by 0.5 eV on average, and was about as often too wide as too narrow.", "r²SCAN+U can choose the wrong magnetic order, or give one to a crystal that really has none."], "caution": "The crystal's structure or ground state is in some doubt; see the notes after the results.", "structure": {"cell": {"a": 8.329, "c": 5.166}, "sites": [["Sr", "3e", 0.4324, 0, 0], ["Fe", "3f", 0.7515, 0, 0.5], ["Sb", "1a", 0, 0, 0], ["Si", "2d", "1/3", "2/3", 0.4628], ["O", "2d", "1/3", "2/3", 0.7726], ["O", "6g", 0.0888, 0.2201, 0.7731], ["O", "6g", 0.168, 0.6932, 0.3315]], "relaxed_in": "r²SCAN+U (U = 2.5 eV on Fe)", "starting_structure": "a calculated one from the Materials Cloud three-dimensional crystals database, as copied in the data set Massive Atomic Diversity"}, "values": {"largest_longitudinal_e_C_per_m2": 0.52, "largest_longitudinal_d_pC_per_N": 10.6, "largest_shear_d_pC_per_N": 21.5, "size_of_hydrostatic_d_pC_per_N": 0.0, "largest_longitudinal_g_mV_m_per_N": 85.6, "largest_thickness_coupling_k2_percent": 1.8, "largest_shear_thickness_coupling_k2_percent": 8.5, "largest_clamped_film_e31f_C_per_m2": 0.84, "largest_harvesting_figure_GPa": 6.1, "e_C_per_m2": {"e11": -0.52, "e14": -0.01}, "d_pC_per_N": {"d11": -10.6, "d14": -4.5}, "elastic_constants_GPa": {"C11": 134, "C12": 81.0, "C13": 76.7, "C33": 196, "C44": 42.0, "C14": -8.6}}, "ground_state": {"method": "r²SCAN+U", "program": "dft", "energy_above_hull_meV_per_atom": 0, "magnetic_order": "ferrimagnetic", "kind_of_order_is_decided_in_this_method": false}, "notes_on_the_results": {"notes": ["The longitudinal e is largest in size along a, at −0.52 C/m². Of that, +0.10 comes from the electrons with the atoms held, and −0.62 from the atoms' shifts, to which the vibration at 79 cm⁻¹ (37% Sr, 36% O and 23% Fe, by kinetic energy) gives −0.52.", "A plate's most nearly longitudinal thickness vibration has a coupling k² of up to 1.8%, with the plate's normal along a. Along it, the stiffness against stretching is 134 GPa. A shear thickness vibration's k² is up to 8.5%, with the normal along (x, y, z) = (0.00, 1.00, 0.09). Its motion is along (x, y, z) = (1.00, 0.00, 0.00), with an e of 0.52 C/m² in size and a stiffness at zero field of 24.9 GPa.", "In a film that its substrate holds in the plane, the transverse coefficient e₃₁,f, which is the charge on its faces for a stretch in the plane, is up to 0.84 C/m² in size, with the film's normal along a. With that normal, e₃₁,f is +0.84 C/m² for a stretch along (x, y, z) = (0.00, 1.00, −0.07), against +0.29 for one across that. Of the +0.84, −0.17 comes from the electrons with the atoms held, and +1.01 from the atoms' shifts, to which the vibration at 79 cm⁻¹ (37% Sr, 36% O and 23% Fe, by kinetic energy) gives +0.83. The harvesting figure e₃₁,f²/ε is up to 6.1 GPa, with the normal along a.", "In size, the largest longitudinal d is 10.6 pC/N, along a. The largest voltage coefficient g of a plate with electrodes on its faces, which is d over the free crystal's permittivity, both along its normal, is 85.6 mV m/N, along a. The largest shear coefficient of any cut is 21.5 pC/N in size, with the field along (x, y, z) = (0.00, 0.99, 0.10), and the shear in a plane that contains the field. The crystal isn't polar, so an equal pressure on all sides gives no polarisation.", "For comparison, the crystal was relaxed again and calculated wholly in PBEsol, with a U of 3.5 eV on Fe. Its volume there is 0.9% smaller. That gives a largest longitudinal e of 0.60 C/m² and d of 14.0 pC/N. That relaxation, and any run in PBEsol with phonons or Berry phases, count in this record's times, but not in its values.", "The remaining notes are on the crystal's structure and ground state.", "The magnetic order is undecided, since most of the net moment is that of Fe spins, alone or in chains or layers, on which the other spins' couplings largely cancel, and no order was obtained that differs only in that these alternate.", "A non-collinear magnetic order, of which none was calculated, is likely to be lower."]}, "run_times": {"this_property": ["r²SCAN+U finite-difference Γ-point phonons with their ground state (23 atoms, 36 k-points, spin-polarised): 24 min on 16 vCPUs (AMD EPYC).", "r²SCAN+U single point with Berry-phase polarisation, 79 runs (23 atoms, 45 k-points, spin-polarised): 52 s to 2.2 min each on 16 vCPUs, summing to 1.8 h.", "HSE06 single point (23 atoms, 9 k-points, spin-polarised): 26 s on 16 vCPUs (AMD EPYC).", "HSE06 DFPT permittivity and Born charges with their ground state (23 atoms, 9 k-points, spin-polarised): 7.3 min on 16 vCPUs (AMD EPYC).", "PBEsol+U single point (23 atoms, 36 k-points, spin-polarised): 26 s on 4 vCPUs (AMD EPYC).", "PBEsol+U single point (23 atoms, 120 k-points, spin-polarised): 27 s on 16 vCPUs (AMD EPYC).", "PBEsol+U relaxation (23 atoms, 36 k-points, spin-polarised, 7 steps): 22 s on 16 vCPUs (AMD EPYC).", "PBEsol+U single point with band energies, 3 runs (23 atoms, 120 k-points, spin-polarised): from 35 s (bands at 30 k-points) to 44 s (bands at 58 k-points) on 16 vCPUs (AMD EPYC), summing to 2.0 min.", "PBEsol+U DFPT Γ-point phonons, permittivity and Born charges with their ground state (23 atoms, 48 k-points, 360-point k-mesh for the field's response in a reduced basis, spin-polarised): 14 min on 32 vCPUs (AMD EPYC).", "PBEsol+U single point with Berry-phase polarisation, 5 runs (23 atoms, 45 k-points, spin-polarised): 2.2 to 2.3 min each on 4 vCPUs (AMD EPYC), summing to 11 min.", "PBEsol+U single point with Berry-phase polarisation, 4 runs (23 atoms, 45 k-points, spin-polarised): 66 to 87 s each on 16 vCPUs, summing to 5.0 min.", "Together these used 47 vCPU-hours."]}}